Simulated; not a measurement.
{"formula": "C8H10BrNO", "space_group": "P-1", "property": "Bader charges", "method": {"name": "r²SCAN+rVV10, with Bader's analysis of the density", "program": "our DFT code", "known_error": "In our tests on over 100 crystals, our DFT code's and VASP's mean charges of an element differed by 0.01 e in the median, and by about 0.3 e at most, in perchlorates, where our DFT code's match a calculation with all the electrons."}, "notes": ["Sites are numbered by element in the order of the structure's list, and are given only where an element's atoms differ by 0.05 e or more.", "A Bader charge is not an oxidation state: in a salt it's usually smaller, and in an alloy it also counts how the atoms share the space.", "Our own script averages the atoms' charges, and gives any maximum of the density on a bond between two like atoms of a non-metal or metalloid to those atoms.", "The remaining notes are on the crystal's structure and ground state.", "In a crystal of molecules, the gap in r²SCAN+rVV10 was typically 35 to 45% narrower than by G₀W₀ in our tests."], "values": {"mean_charges_e": {"C": 0.13, "H": 0.21, "O": -1.23, "N": -1.19, "Br": -0.73}, "charges_of_unlike_sites_e": {"C1": -0.04, "C2": -0.02, "C3": 0.24, "C4": -0.02, "C5": -0.08, "C6": -0.02, "C7": -0.01, "C8": 0.99, "H1": 0.07, "H2": 0.48, "H3": 0.1, "H4": 0.11, "H5": 0.07, "H6": 0.07, "H7": 0.48, "H8": 0.07, "H9": 0.51, "H10": 0.13}, "mean_basin_volumes_Å3": {"C": 9.9, "H": 4.9, "O": 16.7, "N": 12.9, "Br": 40.4}}, "structure": {"cell": {"a": 5.027, "b": 9.127, "c": 9.268, "alpha": 77.19, "beta": 87, "gamma": 72.96}, "sites": [["C", "2i", 0.0803, 0.066, 0.2636], ["C", "2i", 0.0811, 0.8029, 0.3842], ["C", "2i", 0.1232, 0.1884, 0.7154], ["C", "2i", 0.1276, 0.9263, 0.8344], ["C", "2i", 0.1359, 0.6464, 0.9636], ["C", "2i", 0.1827, 0.9309, 0.3723], ["C", "2i", 0.2292, 0.0555, 0.8237], ["C", "2i", 0.2469, 0.7834, 0.9503], ["H", "2i", 0.0905, 0.3186, 0.0268], ["H", "2i", 0.0569, 0.4246, 0.7026], ["H", "2i", 0.1604, 0.1653, 0.2581], ["H", "2i", 0.1593, 0.6983, 0.47], ["H", "2i", 0.1823, 0.6023, 0.8618], ["H", "2i", 0.2333, 0.5548, 0.058], ["H", "2i", 0.3152, 0.3488, 0.5978], ["H", "2i", 0.3404, 0.9249, 0.4506], ["H", "2i", 0.3678, 0.31, 0.7845], ["H", "2i", 0.3892, 0.0507, 0.8996], ["O", "2i", 0.4346, 0.7793, 0.0324], ["N", "2i", 0.2262, 0.3248, 0.7019], ["Br", "2i", 0.3584, 0.3933, 0.3466]], "relaxed_in": "r²SCAN+rVV10", "starting_structure": "a measured one from the Crystallography Open Database"}, "ground_state": {"method": "r²SCAN+rVV10", "program": "our DFT code", "energy_above_hull_meV_per_atom": 156, "magnetic_order": "none"}, "notes_on_the_results": {"notes": ["The remaining notes are on the crystal's structure and ground state.", "Its volume ends 6% smaller than in the measured structure from which it began. The calculation leaves out thermal and zero-point expansion."]}, "run_times": {"this_property": ["Our DFT code, r²SCAN+rVV10 single point with Bader charges (42 atoms, 108 k-points): 18 s on 16 vCPUs (AMD EPYC)."]}}